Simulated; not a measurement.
{"formula": "Tl2NpI2Cl4", "space_group": "C2/m", "property": "magnetic ground state among collinear orders", "method": {"name": "r²SCAN+rVV10", "program": "dft", "known_error": "On compounds of Ce, Yb and the actinides in our tests, it told rightly whether a magnet has a net moment or is an antiferromagnet in 29 of 41, and gave moments to 30 of 43 that have no magnetic order."}, "notes": ["The moments are spins alone, and a site's is that within a sphere whose radius is about 0.4 of its atom's shortest bond.", "The values with spin–orbit coupling rest on a further run, with no atom moved and the spins started along c. All the others leave it out. A small change in an actinide's spin doesn't show that the coupling matters little.", "A partly filled 5f shell has several states in r²SCAN, and a calculation can end in one that is up to 0.1 eV per atom above the lowest, with another gap and another ranking of the magnetic orders. An order of the 5f electrons can distort a crystal far more here than it really does: in our tests it strained a cubic one by 3.5%.", "The moments on neptunium are the spins alone, without the orbital moment, which opposes the spin and is usually as large or larger. The real moments on neptunium, and their order, may be quite different, or they may vanish.", "r²SCAN puts the filled 5f levels of neptunium too high and the empty ones too low, so the real gap may be much wider than r²SCAN's, as it was by 1.5 to 2 eV in our tests of three dioxides."], "caution": "Some of these results are doubtful; see the notes after them.", "structure": {"cell": {"a": 13.345, "b": 7.186, "c": 7.317, "beta": 120.74}, "sites": [["Tl", "4i", 0.2433, 0, 0.6789], ["Np", "2a", 0, 0, 0], ["I", "4i", 0.2599, 0, 0.1786], ["Cl", "8j", 0.0374, 0.2492, 0.284]], "relaxed_in": "r²SCAN+rVV10", "starting_structure": "a calculated one from the Alexandria database"}, "values": {"magnetic_order": "ferromagnetic", "kind_of_order_is_decided_in_this_method": false, "net_moment_μB_per_formula_unit": 3.0, "magnetisation_T": 0.12, "site_moments_μB": {"Np": 2.87}, "with_spin_orbit": {"sizes_of_spin_moments_μB": {"Np": 2.74}, "net_spin_moment_μB_per_formula_unit": 2.88}, "without_it_on_the_same_k_points": {"sizes_of_spin_moments_μB": {"Np": 2.87}, "net_spin_moment_μB_per_formula_unit": 3.0}, "list_of_orders_from_another_structure_or_filling": [{"order": "parallel spins", "energy_meV_per_magnetic_atom": 0}, {"order": "spins opposed in half of the Np–Np pairs at 7.18 Å and half at 7.73 Å", "energy_meV_per_magnetic_atom": 1.3}, {"order": "spins opposed in 1/4 of the Np–Np pairs at 7.18 Å and 1/4 at 7.73 Å", "energy_meV_per_magnetic_atom": 181}, {"order": "spins opposed in all of the Np–Np pairs at 7.18 Å and half at 7.73 Å", "energy_meV_per_magnetic_atom": 575}]}, "ground_state": {"method": "r²SCAN+rVV10", "program": "dft", "energy_above_hull_meV_per_atom": 63}, "notes_on_the_results": {"notes": ["By their coarse meshes of k-points, the list's energies can be several meV off.", "The runs in the list of orders had another structure, spin state or filling of the orbitals than the ground state, so their energies don't measure the coupling of its spins.", "The crystal's relaxation began in space group I4/mmm with 9 atoms in the primitive cell, and didn't keep that symmetry.", "The magnetic order is undecided, since the lowest states are too close to rank with confidence. One of them has opposed spins and no net moment, and the values are for another.", "This is the lowest state found from six collinear starts. The list's distances and energies, per Np, are from rougher runs with fewer k-points, on the structure to which parallel spins first relaxed. With the two compared states relaxed and with the full k-points, the best other state lies within 0.1 meV per Np of it. The gap depends on the order: in r²SCAN+rVV10 and on the same k-points, another state, with opposed spins and no net moment, has a gap that is 0.08 eV wider. The list leaves out further states, from +575 up.", "Parallel spins gain 581 meV per Np by a distortion that changes the crystal's symmetry, to which an opposed order led, and the comparison allows for that. Much of that gain may come from another filling of the f orbitals, and not from the atoms' moves."]}}